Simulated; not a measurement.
{"formula": "Rb2LaYS4", "space_group": "P2/m", "property": "orbital make-up of the electronic states", "method": {"name": "r²SCAN+rVV10, with Löwdin's projections of the states", "program": "our DFT code", "known_error": "In our tests on 61 crystals, our DFT code and VASP agreed within 0.05 eV on a centre and 1 point on a share nine times in ten, but another choice of orbitals often changes a share by 10 to 60% of itself, and typically moves a centre by 0.1 eV, or by 0.3 for an early metal's d and 0.7 for a metal's p."}, "notes": ["Our DFT code projects the states on free atoms' orbitals, made orthogonal by Löwdin's method, and our own script averages over energy, so counts and shares are approximate.", "A shell's centre is the mean energy of the middle 80% of its filled states, over all its element's atoms, and its marks are the means around their 10% and 90% points. Its count includes its share of the bonds, so a formally empty shell has one too.", "Energies are from the valence-band top, and states are counted down to −12 eV, or −17 for Rb 4p, La 5d, Y 4d and S 3p. A shell may have gaps between its marks, so its centre is a mean and needn't be a level. Weight in a distant band can pull a mark far out, and the centre too.", "The shares of the highest filled and the lowest empty state are means over any states that are degenerate with them. Those within 0.3 eV can differ, since a flatter band nearby can outweigh that state.", "The rest of the states lies in shells that aren't named, such as most elements' outer s, or in no orbital, as between the atoms. Most metals' empty p shells aren't projected on, so their neighbours' counts and shares take in part of that weight.", "The d shells of La and Y are wide enough to take in part of the neighbours' states, so their weight in the filled states can be too high.", "The f shell of La is empty in the free atom, so its count is mixed in from other states, and its weight in the filled states depends much on the projection.", "These states are calculated without spin–orbit coupling, which would split Rb 4p.", "The remaining notes are on the crystal's structure and ground state.", "The gap in r²SCAN+rVV10 is typically 20 to 30% too narrow, by our tests."], "values": {"filled_shells": {"Rb 4p": {"electrons_per_atom": 6.0, "centre_eV": -9.95, "lower_mark_eV": -10.6, "upper_mark_eV": -9.6}, "La 5d": {"electrons_per_atom": 1.7, "centre_eV": null, "lower_mark_eV": null, "upper_mark_eV": -0.9}, "La 4f": {"electrons_per_atom": 0.2, "centre_eV": -0.69, "lower_mark_eV": -3.9, "upper_mark_eV": -0.2}, "Y 4d": {"electrons_per_atom": 1.7, "centre_eV": null, "lower_mark_eV": null, "upper_mark_eV": -0.9}, "S 3p": {"electrons_per_atom": 4.9, "centre_eV": -1.16, "lower_mark_eV": -2.1, "upper_mark_eV": -0.3}}, "shares_within_0.3_eV_of_the_valence_band_top_percent": {"S 3p": 92, "La 4f": 3, "La 5d": 1, "Y 4d": 1, "the rest": 3}, "shares_within_0.3_eV_of_the_conduction_band_bottom_percent": {"La 5d": 37, "Y 4d": 33, "S 3p": 8, "La 4f": 2, "the rest": 20}, "shares_of_the_highest_filled_state_percent": {"S 3p": 94, "La 4f": 4, "the rest": 2}, "shares_of_the_lowest_empty_state_percent": {"Y 4d": 41, "La 5d": 33, "S 3p": 7, "the rest": 19}}, "structure": {"cell": {"a": 7.231, "b": 4.17, "c": 7.98, "beta": 107.51}, "sites": [["Rb", "1a", 0, 0, 0], ["Rb", "1e", 0.5, 0.5, 0], ["La", "1f", 0, 0.5, 0.5], ["Y", "1g", 0.5, 0, 0.5], ["S", "2m", 0.2449, 0, 0.6993], ["S", "2n", 0.2788, 0.5, 0.3047]], "relaxed_in": "r²SCAN+rVV10", "starting_structure": "a calculated one from the Alexandria database"}, "ground_state": {"method": "r²SCAN+rVV10", "program": "our DFT code", "energy_above_hull_meV_per_atom": 11, "magnetic_order": "none"}, "notes_on_the_results": {"notes": ["Part of La 5d lies far down, among the s bands, which pull its lower mark down to −11.0 eV, and can pull its centre too, which comes out at −2.62 eV, so neither is given as a value.", "Part of Y 4d lies far down, among the s bands, which pull its lower mark down to −10.8 eV, and can pull its centre too, which comes out at −2.50 eV, so neither is given as a value.", "The highest energy at which Rb 4p holds most of the states is −9.36 eV, and the next band begins 6.55 eV above that."]}, "run_times": {"this_property": ["Our DFT code, r²SCAN+rVV10 single point with density of states (8 atoms, 96 k-points, 832-point k-mesh for the density of states): 54 s on 16 vCPUs (Intel Xeon)."]}}